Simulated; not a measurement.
{"formula": "Li2PbSnBr6", "space_group": "R3", "property": "refractive index and optical absorption", "method": {"name": "r²SCAN with spin–orbit coupling, by independent particles, with the shift that would give HSE06's gap without the coupling, and without excitons, local fields or phonons", "program": "dft", "known_error": "In our tests it missed 15 measured gaps of compounds of Tl, Pb or Bi by 0.4 eV on average, mostly too low, and eight refractive indices were 4% too high."}, "notes": ["Each transition is smeared by 0.1 eV, which limits how well an onset is placed.", "If this is a halide perovskite, its gap with the coupling is far too narrow: in our tests by 0.5 eV with germanium, and in static cubic cells by 1.1 to 2.1 with tin and 1.5 with lead.", "The remaining notes are on the crystal's structure and ground state.", "Without spin–orbit coupling, the gap in r²SCAN+rVV10 of a halide of Tl or Pb is typically about 10% too narrow.", "With spin–orbit coupling a gap in r²SCAN+rVV10 is usually too narrow, so it needn't be nearer the real one than the gap without."], "structure": {"cell": {"a": 7.255, "c": 18.781}, "sites": [["Li", "3a", 0, 0, 0], ["Li", "3a", 0, 0, 0.4942], ["Pb", "3a", 0, 0, 0.1965], ["Sn", "3a", 0, 0, 0.6925], ["Br", "9b", 0.0063, 0.398, 0.7566], ["Br", "9b", 0.0093, 0.6067, 0.258]], "relaxed_in": "r²SCAN+rVV10", "starting_structure": "a calculated one from the Alexandria database"}, "values": {"refractive_index_at_long_wavelengths": 2.15, "electronic_permittivity": 4.64, "refractive_index_at_589_nm": 2.28, "refractive_index_at_589_nm_by_polarisation": {"across c": 2.3, "along c": 2.24}, "birefringence_at_long_wavelengths": 0.044, "birefringence_at_589_nm": 0.057, "abbe_number": 12, "onset_of_direct_absorption_at_1_per_μm_eV": 3.27, "onset_above_band_gap_eV": 0.06, "onset_of_direct_absorption_at_10_per_μm_eV": 3.38, "direct_absorption_at_589_nm_per_μm": 0, "efficiency_of_an_ideal_solar_cell_0.5_μm_thick_by_direct_absorption_percent": 2.4}, "ground_state": {"method": "r²SCAN+rVV10", "program": "dft", "energy_above_hull_meV_per_atom": 28, "magnetic_order": "none"}, "notes_on_the_results": {"notes": ["Every transition is moved up by 0.47 eV, which without the coupling would make the least direct gap 3.96 eV, as in HSE06. The coupling narrows r²SCAN's least direct gap by 0.69 eV, to 2.80 eV, which the shift makes 3.27 eV. It narrows r²SCAN's band gap by 0.65 eV, and the same change turns the 3.87 eV in HSE06 into 3.22 eV.", "Up to 10 eV, the mean ε₂, smoothed by 0.1 eV, has peaks of 2.1 at 3.5 eV, 6.1 at 4.9 eV and 6.0 at 5.9 eV.", "Without the coupling, by the same functional and shift, absorption would reach 1 per μm at 3.96 eV, which is 0.09 eV above its band gap of 3.87 eV; the index at 589 nm would be 2.23; the Abbe number would be 14.7; a film's efficiency would be 0.0%."]}, "run_times": {"this_property": ["r²SCAN single point, 2 runs (10 atoms): 10 s (50 k-points) and 11 s (5×5×5 k-mesh) on 4 vCPUs (Intel Xeon).", "r²SCAN single point with band energies, 3 runs (10 atoms, 50 k-points): from 14 s (bands at 41 k-points) to 22 s (bands at 48 k-points) on 4 vCPUs (Intel Xeon), summing to 54 s.", "HSE06 single point with band energies (10 atoms, 25 k-points, bands at 5 k-points): 16 s on 16 vCPUs (AMD EPYC).", "r²SCAN+SOC single point with band energies (10 atoms, 50 k-points, with a search for the band edges over many further k-points): 11 s on 16 vCPUs (Intel Xeon).", "r²SCAN+SOC single point with independent-particle optics (10 atoms, 4×4×4 k-mesh, 12×12×12 k-mesh for the optics, 178 bands): 3.8 min on 16 vCPUs (Intel Xeon).", "r²SCAN single point with independent-particle optics (10 atoms, 4×4×4 k-mesh, 12×12×12 k-mesh for the optics, 89 bands): 84 s on 16 vCPUs (Intel Xeon).", "r²SCAN single point with independent-particle optics (10 atoms, 4×4×4 k-mesh, 89 bands, k·p interpolation between the k-points): 37 s on 4 vCPUs (Intel Xeon).", "Together these used 98 vCPU-minutes."]}}